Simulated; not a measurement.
{"formula": "K2ZrF6", "space_group": "Cmcm", "property": "effective masses", "method": {"name": "r²SCAN without spin–orbit coupling or phonons, as the bare bands' conductivity masses, averaged over each edge's carriers at 300 K", "program": "The DFT code and BoltzTraP2 26.3.1"}, "notes": ["A carrier's mass is the harmonic mean over directions.", "The distance to the next band is the least at one k-point, among the states within 0.1 eV of the edge.", "A density-of-states mass gives the effective density of states at 300 K, and can lie under the conductivity mass where a band isn't parabolic.", "Values are capped at 50 mₑ. A heavier mass is only rough, and the interpolation's noise can make it far too light.", "Coordinates of k are in the reciprocal axes of the conventional cell.", "The remaining notes are on the crystal's structure and ground state.", "A measured crystal that otherwise matches it is reported with a distortion to a lower symmetry, which the calculated one lacks.", "The gap of a halide in r²SCAN is typically 25 to 35% too narrow, by our tests."], "caution": "Some of these results are doubtful; see the notes after them.", "values": {"electron_mass_mₑ": 32, "electron_masses_by_direction_mₑ": {"along c": 12, "along a": "over 50", "along b": "over 50"}, "electron_density_of_states_mass_mₑ": 26, "effective_density_of_conduction_states_at_300_K_per_cm3": 3.3e+21, "conduction_bottom_at": "zone-boundary point k = (0.5, 0.5, 0)", "distance_to_the_next_conduction_band_eV": 0.0, "hole_mass_mₑ": 15, "hole_masses_by_direction_mₑ": {"along b": 9.8, "along a": 12, "along c": "over 50"}, "hole_density_of_states_mass_mₑ": 19, "effective_density_of_valence_states_at_300_K_per_cm3": 2.1e+21, "valence_top_at": "zone-boundary point k = (0, 1, 0.5)", "distance_to_the_next_valence_band_eV": 0.0}, "structure": {"cell": {"a": 6.569, "b": 11.459, "c": 6.872}, "sites": [["K", "8f", 0, 0.1553, -0.0001], ["Zr", "4c", 0, 0.5521, 0.25], ["F", "8f", 0, 0.3996, 0.0476], ["F", "8g", 0.1905, 0.6995, 0.25], ["F", "8g", 0.2071, 0.9917, 0.25]], "relaxed_in": "r²SCAN", "starting_structure": "a calculated one from the Materials Project"}, "ground_state": {"method": "r²SCAN", "program": "dft", "energy_above_hull_meV_per_atom": 0, "magnetic_order": "none"}, "notes_on_the_results": {"notes": ["Electrons, whose edge lies at the zone-boundary point k = (0.5, 0.5, 0): 12.5 mₑ along c, 97 along a and 340 along b, with a harmonic mean of 32.1. Their density-of-states mass, with all bands and valleys, is 25.7 mₑ. At the edge's own wavevector, the next band lies 0.17 eV higher. Among the states within 0.1 eV of the edge, that vertical distance falls to zero.", "Holes, whose edge lies at the zone-boundary point k = (0, 1, 0.5): 9.80 mₑ along b, 11.6 along a and 67 along c, with a harmonic mean of 14.7. Their density-of-states mass, with all bands and valleys, is 18.9 mₑ. Two bands meet at the edge."], "on_the_method": {"known_error": "We have no test on bands as narrow as its electrons' and holes', whose masses depend strongly on the functional, and whose real carriers often hop as small polarons."}}, "run_times": {"this_property": ["r²SCAN single point with band energies, 2 runs (18 atoms, 36 k-points): 9 s (bands at 2 k-points) and 13 s (bands at 42 k-points) on 4 vCPUs (AMD EPYC).", "r²SCAN single point with band energies, 4 runs (18 atoms, 36 k-points): from 16 s (bands at 193 k-points) to 23 s (bands at 320 k-points) on 16 vCPUs (AMD EPYC), summing to 74 s.", "BoltzTraP2, band interpolation and Boltzmann transport (18 atoms, 8 bands, 350 irreducible k-points): 6 s on 4 vCPUs (AMD EPYC).", "Together these used 22 vCPU-minutes."]}}